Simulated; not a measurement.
{"formula": "AgBSe2", "space_group": "C2/c", "property": "phonon spectrum", "method": {"name": "harmonic phonons by finite displacements in r²SCAN+rVV10", "program": "Our DFT code for the forces and phonopy 4.13 for the interpolation, with our own scripts for the force constants and sums", "known_error": "In our tests of r²SCAN, 11 of 136 crystals with a measured structure had an imaginary mode, and in 7 crystals whose lowest mode was at 20i to 73i cm⁻¹, VASP's lay within 9 cm⁻¹ of it."}, "notes": ["The force constants are from frozen waves at 6 distinct wavevectors, on a superlattice that is at least 10 Å across.", "The LO–TO splitting is from Born charges and ε∞ found by perturbation theory in our DFT code with r²SCAN.", "The zone's boundary is listed only where a wave doubles the cell.", "The dispersion's lines are in the reciprocal axes of the conventional cell, and run from Γ up to the wave that doubles the primitive cell. A point with * is interpolated, which is least sure for the lowest branches, and can make a real mode imaginary. At ζ = 0 the longitudinal modes have their shift for that direction.", "A negative frequency is an imaginary one.", "Wavevectors q are in the reciprocal axes of the conventional cell. After ≡ comes the shortest equivalent one.", "The remaining notes are on the crystal's structure and ground state.", "r²SCAN+rVV10 puts Cu's and Ag's filled d levels too high, so such a compound's gap is typically 0.6 to 1.1 eV too narrow, and can close."], "caution": "Some of these results are doubtful; see the notes after them.", "values": {"has_imaginary_modes": true, "most_imaginary_frequency_cm-1": -49, "most_imaginary_at": "Γ", "highest_frequency_cm-1": 712, "optical_frequencies_at_gamma_cm-1": [-49, 35, 37, 59, 104, 132, 146, 155, 161, 172, 172, 174, 215, 230, 249, 498, 543, 550, 586, 590, 706], "frequencies_at_zone_boundary_cm-1": {"q = (1, 0, 0) ≡ (0, 1, 0)": [-38, 34, 35, 42, 51, 55, 74, 107, 130, 140, 142, 162, 164, 166, 172, 221, 229, 245, 499, 547, 554, 594, 601, 712], "q = (1/2, 1/2, 0)": [-36, 27, 28, 38, 49, 84, 86, 103, 115, 115, 134, 153, 167, 179, 187, 222, 226, 249, 498, 543, 552, 593, 598, 708], "q = (1/2, 1/2, 1/2)": [-13, 14, 54, 66, 70, 80, 94, 95, 112, 121, 144, 156, 157, 168, 195, 197, 241, 247, 535, 537, 582, 586, 646, 647], "q = (1, 0, 1/2)": [9, 9, 47, 47, 78, 78, 91, 91, 127, 127, 143, 143, 176, 176, 190, 190, 241, 241, 535, 535, 594, 594, 639, 639], "q = (0, 0, 1/2)": [22, 22, 59, 59, 82, 82, 91, 91, 120, 120, 139, 139, 175, 175, 192, 192, 245, 245, 536, 536, 585, 585, 645, 645]}, "dispersion_cm-1": {"(ζ, 0, 0)": {"ζ = 0": [-44, 0, 0, 0, 35, 37, 59, 104, 137, 146, 155, 161, 172, 174, 177, 215, 230, 249, 499, 543, 551, 590, 595, 706], "ζ = 1/4*": [-41, 14, 16, 26, 41, 61, 69, 104, 121, 136, 151, 154, 169, 180, 183, 218, 229, 249, 498, 542, 552, 592, 595, 706], "ζ = 1/2*": [-36, 22, 29, 35, 55, 84, 85, 103, 110, 116, 143, 153, 163, 179, 186, 220, 228, 249, 498, 542, 553, 595, 596, 708], "ζ = 3/4*": [-37, 27, 34, 49, 58, 65, 70, 106, 127, 129, 139, 157, 161, 175, 176, 221, 229, 246, 498, 545, 553, 595, 599, 710], "ζ = 1": [-38, 34, 35, 42, 51, 55, 74, 107, 130, 140, 142, 162, 164, 166, 172, 221, 229, 245, 499, 547, 554, 594, 601, 712]}, "(0, ζ, 0)": {"ζ = 0": [-49, 0, 0, 0, 37, 57, 59, 104, 132, 146, 155, 161, 173, 173, 174, 215, 230, 249, 499, 543, 550, 586, 594, 706], "ζ = 1/4*": [-46, 14, 16, 18, 38, 57, 59, 104, 133, 145, 153, 160, 171, 171, 174, 217, 229, 249, 498, 543, 551, 588, 594, 707], "ζ = 1/2*": [-42, 27, 30, 33, 38, 57, 61, 105, 134, 141, 150, 160, 168, 170, 173, 222, 226, 247, 498, 545, 552, 593, 594, 709], "ζ = 3/4*": [-39, 34, 36, 38, 47, 55, 69, 106, 134, 137, 145, 161, 165, 168, 172, 222, 227, 246, 499, 547, 553, 594, 598, 711], "ζ = 1": [-38, 34, 35, 42, 51, 55, 74, 107, 130, 140, 142, 162, 164, 166, 172, 221, 229, 245, 499, 547, 554, 594, 601, 712]}, "(0, 0, ζ)": {"ζ = 0": [-25, 0, 0, 0, 35, 37, 59, 104, 134, 146, 155, 161, 172, 174, 174, 215, 230, 249, 499, 543, 564, 590, 611, 706], "ζ = 1/8*": [-19, 14, 19, 39, 39, 46, 62, 102, 130, 141, 150, 160, 163, 179, 183, 210, 233, 249, 502, 544, 565, 590, 612, 701], "ζ = 1/4*": [-10, 21, 37, 48, 56, 69, 82, 98, 120, 133, 138, 157, 162, 186, 189, 200, 238, 248, 512, 547, 570, 591, 616, 687], "ζ = 3/8*": [15, 23, 52, 56, 70, 79, 92, 104, 113, 126, 127, 151, 167, 187, 190, 192, 242, 247, 524, 545, 577, 590, 627, 667], "ζ = 1/2": [22, 22, 59, 59, 82, 82, 91, 91, 120, 120, 139, 139, 175, 175, 192, 192, 245, 245, 536, 536, 585, 585, 645, 645]}}, "density_of_states": {"bin_width_cm-1": 40, "percent_of_modes": [7, 14, 12, 14, 13, 5, 5, 0, 0, 0, 0, 0, 3, 6, 9, 2, 2, 3], "percent_imaginary": 3.7}, "mean_frequency_cm-1": null, "zero_point_energy_meV_per_atom": null, "vibrational_entropy_J_per_K_mol_atoms": null, "isochoric_heat_capacity_J_per_K_mol_atoms": null}, "structure": {"cell": {"a": 8.264, "b": 8.425, "c": 5.49, "beta": 124.55}, "sites": [["Ag", "4e", 0, 0.0447, 0.25], ["B", "4e", 0, 0.492, 0.25], ["Se", "8f", 0.16, 0.3693, 0.6454]], "relaxed_in": "r²SCAN+rVV10", "starting_structure": "a calculated one from the Alexandria database"}, "ground_state": {"method": "r²SCAN+rVV10", "program": "our DFT code", "energy_above_hull_meV_per_atom": 86, "magnetic_order": "none"}, "notes_on_the_results": {"notes": ["There are imaginary modes at 4 of the 6 wavevectors that were calculated. The lowest calculated mode is 49i cm⁻¹ at Γ. It has 61% of its kinetic energy on Ag and 37% on Se, and moves the atoms mostly along c. Ag moves furthest. So the crystal would distort at 0 K, unless zero-point motion prevents it. Heat can make such a structure stable, which harmonic phonons can't show.", "The optical frequencies at Γ are without the shift of the longitudinal modes, which takes none above the highest.", "The sums over the modes don't count as values, since they need every mode to be real. With every imaginary mode, which is 3.7% of all, taken as a real one of the same size, the sums over the zone give a mean frequency of 238 cm⁻¹, a zero-point energy of 44.4 meV per atom, and at 298 K an entropy of 34.8 and a heat capacity of 21.4 J/(K·mol of atoms). The lowest gap in the spectrum runs from 250 to 498 cm⁻¹.", "The remaining notes are on the crystal's structure and ground state.", "The crystal's relaxation moved far from the starting structure.", "Another structure of this formula, one built by analogy with a form of CuBSe₂, in space group I-42d, lies 41 meV per atom below the crystal."]}, "run_times": {"this_property": ["Our DFT code, r²SCAN+rVV10 single point (8 atoms, 192 k-points): 20 s on 4 vCPUs (AMD EPYC).", "Our DFT code, r²SCAN+rVV10 single point, 57 runs: from 9 s (8 atoms, 192 k-points) to 27 s (16 atoms, 96 k-points) on 16 vCPUs (AMD EPYC), summing to 18 min.", "Our DFT code, r²SCAN DFPT permittivity and Born charges with their ground state (8 atoms, 100 k-points, further k-points of its own for the field's response): 27 s on 16 vCPUs (AMD EPYC).", "phonopy, phonon spectrum and thermal properties from given force constants (8 atoms): 2 s on 4 vCPUs (Intel Xeon).", "phonopy, phonon density of states from given force constants (8 atoms): 2 s on 4 vCPUs (Intel Xeon).", "phonopy, phonon dispersion from given force constants (8 atoms): 1 s on 4 vCPUs (Intel Xeon).", "Together these used 5.0 vCPU-hours."]}}